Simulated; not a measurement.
{"material": "amorphous Hf₆₀Si₂₉Al₁₁ oxynitride with 38% N", "family": "amorphous high-κ oxides", "design": {"base": "Hf", "second": "Al", "second_percent": 11, "third": "Si", "third_percent": 29, "fourth": null, "fourth_percent": 0, "nitrogen": 38}, "nominal_atomic_percent": {"Al": 4.18, "Hf": 22.78, "N": 23.58, "O": 38.47, "Si": 11.01}, "method": "One cell of this glass, which learned potentials quenched from the melt and DFT then relaxed. One cell's values scatter about the glass's. Springs kept the hot anions from pairing. So fast a quench leaves more disorder than a real glass has, and the composition may really crystallise or unmix. VASP then calculated the cells in r²SCAN+rVV10 at one k-point, without spin. A cell counts as relaxed if no force is over 0.15 eV/Å. A learned potential proposes how the ions follow a strain or a field, and directions in which it slides are pinned. That can leave one cell's modulus a fifth too high. The moduli are Voigt's averages, an upper bound. Neighbours are counted within 1.32 times the cation's usual distance to its three nearest anions, and their means are over the cations. The mean bond length averages each kind of bond's median. The formation energy is from the elements' crystals and molecules, whose runs had their own cutoff and k-meshes, with no correction. The electrons' responses are plain r²SCAN's. The spectrum is of independent electrons on a finer mesh, with the empty bands raised by HSE06's shift. Tauc's line is fitted where α is 30,000 to 200,000 per cm, and no gap is given where it ends well below the cells' lowest transitions. The index is at 633 nm, from ε∞ in a finite field, with that spectrum's dispersion.", "check_against_measurements": {"summary": "Against measurements on dense films and bulk glasses of oxides and oxynitrides, this method's mean error, and its root-mean-square error in a change, were: density 1% low and 5% (45 cases); Young's modulus 18% low and 21% (29 cases); index 1% high and 3% (34 cases); dielectric constant κ 3% low and 37% (76 cases); Tauc gap 13% low and 23% (31 cases, and 1 with no value). Over amorphous materials of all sorts, they were 1% high and 2% for 50 bond lengths, and 1% high and 13% for 53 coordination numbers. No formation energy or thermal conductivity was compared.", "properties": {"density": {"bar": "met", "least_change_taken_as_resolved": "12%"}, "Young's modulus": {"bar": "missed, with an error in a change of 21% (23% among films), against a bar of 11% and 64% for predicting no change", "least_change_taken_as_resolved": "26%"}, "refractive index": {"bar": "missed, with an error in a change of 4.1% among films, against a bar of 3.5% and 19% for predicting no change", "least_change_taken_as_resolved": "7%"}, "dielectric constant κ": {"bar": "missed, with an error in a change of 37% (45% among films), against a bar of 15% and 90% for predicting no change", "least_change_taken_as_resolved": "57%"}, "Tauc gap": {"bar": "missed, with an error in a change of 23%, against a bar of 9% and 39% for predicting no change", "least_change_taken_as_resolved": "26%"}, "mean bond length": {"bar": "missed, with an error in a change of 2.7% among films, against a bar of 2% and 22% for predicting no change", "least_change_taken_as_resolved": "4%"}, "mean coordination number": {"bar": "missed, with an error in a change of 13% (15% among films), against a bar of 10% and 69% for predicting no change", "least_change_taken_as_resolved": "17%"}}}, "atoms_in_the_cell": {"Al": 5, "Hf": 22, "N": 23, "O": 37, "Si": 10}, "density_g_per_cm3": 7.125, "youngs_modulus_gpa": 155.842, "mean_coordination": 5.135, "mean_bond_length_angstrom": 1.991, "formation_energy_ev_per_atom": -2.65, "static_dielectric_constant": 14.238, "refractive_index": 2.123, "tauc_gap_ev": 4.125, "bulk_modulus_gpa": 122.53, "shear_modulus_gpa": 60.497, "electronic_dielectric_constant": 4.324, "hse06_gap_between_levels_at_gamma_ev": 4.076, "failures": [], "structure_from_the_learned_potential": {"cubic_cell_side_angstrom": 10.725, "positions_angstrom": {"Al": [[0.013, 1.304, 9.03], [4.897, 2.387, 4.351], [0.821, 8.218, 5.854], [4.863, 8.917, 2.444], [9.778, 8.946, 8.581]], "Hf": [[6.912, 8.721, 9.869], [2.225, 2.901, 0.695], [8.144, 9.683, 6.114], [9.595, 7.402, 0.4], [9.62, 10.632, 0.911], [3.2, 4.707, 5.3], [8.739, 6.566, 6.289], [3.0, 2.748, 8.244], [4.819, 10.089, 8.208], [5.987, 4.49, 6.658], [8.32, 2.99, 9.391], [1.739, 8.751, 10.264], [10.479, 3.401, 6.316], [3.848, 7.438, 7.495], [5.909, 6.835, 4.545], [5.373, 4.356, 2.315], [2.191, 0.857, 4.952], [9.556, 0.991, 4.143], [3.346, 5.629, 0.155], [2.417, 7.451, 2.902], [0.949, 5.922, 8.399], [8.695, 5.132, 3.35]], "N": [[0.329, 10.343, 8.476], [0.217, 7.574, 9.46], [2.869, 9.357, 8.574], [3.36, 4.276, 1.704], [2.33, 7.294, 0.878], [6.13, 10.605, 6.475], [6.001, 10.494, 9.839], [8.4, 1.113, 5.8], [9.394, 9.737, 4.409], [8.949, 9.198, 10.425], [0.937, 10.177, 0.798], [9.333, 4.723, 9.97], [3.114, 9.508, 2.641], [4.737, 6.15, 6.172], [8.472, 1.078, 2.31], [7.15, 4.585, 8.408], [5.416, 8.18, 8.516], [6.833, 2.313, 0.095], [5.996, 8.44, 1.096], [6.829, 6.134, 2.763], [9.395, 6.82, 4.327], [4.971, 4.358, 4.274], [7.654, 6.683, 0.004]], "O": [[0.266, 3.216, 1.208], [1.485, 2.114, 9.512], [4.333, 0.62, 4.657], [4.186, 3.766, 7.043], [9.84, 2.507, 7.995], [0.459, 1.742, 5.428], [9.762, 8.479, 2.089], [2.843, 1.254, 1.523], [9.976, 5.621, 1.68], [9.963, 8.287, 6.712], [8.22, 9.633, 8.061], [7.011, 1.793, 8.201], [2.552, 0.969, 7.147], [0.833, 8.229, 4.062], [1.148, 5.016, 10.379], [6.103, 2.538, 5.779], [3.401, 3.763, 9.88], [5.758, 2.208, 2.696], [7.377, 5.319, 5.346], [7.607, 3.731, 2.177], [9.535, 3.732, 4.563], [4.391, 7.258, 3.2], [5.308, 5.763, 0.669], [2.169, 5.862, 4.158], [4.573, 1.57, 8.879], [5.784, 9.213, 3.999], [7.209, 7.9, 5.781], [1.735, 7.073, 6.816], [3.05, 2.674, 4.7], [1.63, 3.982, 7.009], [4.121, 9.063, 6.103], [2.932, 6.237, 8.877], [9.487, 1.403, 10.263], [10.175, 5.324, 7.052], [1.549, 9.807, 6.068], [1.049, 0.5, 3.296], [8.423, 6.986, 8.365]], "Si": [[2.034, 10.656, 2.028], [5.1, 10.018, 5.237], [9.909, 8.301, 3.699], [1.782, 10.286, 7.654], [6.02, 1.391, 9.656], [10.509, 4.573, 0.494], [8.013, 5.728, 9.331], [6.459, 6.832, 1.236], [7.246, 2.157, 1.814], [6.949, 1.383, 6.564]]}}, "structure_relaxed_by_dft": {"cubic_cell_side_angstrom": 10.7, "positions_angstrom": {"Al": [[0.005, 1.28, 9.036], [4.869, 2.393, 4.338], [0.803, 8.18, 5.826], [4.839, 8.921, 2.433], [9.764, 8.915, 8.569]], "Hf": [[6.917, 8.702, 9.811], [2.212, 2.899, 0.689], [8.166, 9.667, 6.114], [9.597, 7.364, 0.387], [9.594, 10.572, 0.951], [3.172, 4.689, 5.305], [8.694, 6.545, 6.304], [2.986, 2.733, 8.22], [4.796, 10.084, 8.177], [5.972, 4.477, 6.608], [8.31, 2.96, 9.367], [1.747, 8.727, 10.224], [10.441, 3.366, 6.306], [3.839, 7.416, 7.463], [5.891, 6.88, 4.529], [5.37, 4.36, 2.322], [2.201, 0.825, 4.907], [9.553, 1.032, 4.138], [3.352, 5.614, 0.148], [2.399, 7.427, 2.898], [0.956, 5.891, 8.367], [8.661, 5.117, 3.363]], "N": [[0.341, 10.312, 8.445], [0.236, 7.546, 9.414], [2.869, 9.297, 8.518], [3.348, 4.274, 1.701], [2.304, 7.279, 0.87], [6.127, 10.592, 6.455], [5.988, 10.467, 9.809], [8.416, 1.128, 5.822], [9.372, 9.743, 4.385], [8.966, 9.157, 10.397], [0.936, 10.153, 0.775], [9.294, 4.702, 9.971], [3.088, 9.505, 2.681], [4.72, 6.131, 6.127], [8.449, 1.082, 2.318], [7.172, 4.597, 8.336], [5.423, 8.167, 8.468], [6.802, 2.324, 0.104], [5.976, 8.447, 1.09], [6.805, 6.128, 2.765], [9.367, 6.814, 4.339], [4.957, 4.339, 4.274], [7.635, 6.67, 0.017]], "O": [[0.253, 3.189, 1.225], [1.478, 2.092, 9.496], [4.341, 0.626, 4.632], [4.183, 3.749, 7.033], [9.823, 2.486, 7.996], [0.489, 1.728, 5.427], [9.723, 8.46, 2.077], [2.848, 1.252, 1.513], [9.95, 5.606, 1.698], [9.923, 8.282, 6.69], [8.204, 9.625, 8.068], [6.977, 1.813, 8.187], [2.59, 0.939, 7.118], [0.82, 8.212, 4.039], [1.138, 4.993, 10.368], [6.098, 2.533, 5.748], [3.388, 3.754, 9.852], [5.737, 2.205, 2.692], [7.37, 5.318, 5.314], [7.593, 3.728, 2.181], [9.501, 3.675, 4.539], [4.372, 7.261, 3.187], [5.292, 5.771, 0.667], [2.146, 5.851, 4.154], [4.543, 1.549, 8.872], [5.787, 9.183, 3.986], [7.184, 7.904, 5.8], [1.72, 7.037, 6.788], [3.034, 2.661, 4.703], [1.618, 3.96, 6.997], [4.122, 9.036, 6.069], [2.936, 6.214, 8.849], [9.446, 1.373, 10.261], [10.131, 5.293, 7.045], [1.541, 9.769, 6.031], [1.008, 0.528, 3.255], [8.427, 7.005, 8.383]], "Si": [[2.016, 10.636, 2.013], [5.106, 10.004, 5.22], [9.87, 8.292, 3.69], [1.785, 10.25, 7.609], [5.99, 1.393, 9.652], [10.473, 4.549, 0.514], [7.992, 5.717, 9.317], [6.439, 6.842, 1.243], [7.22, 2.152, 1.821], [6.944, 1.39, 6.547]]}}, "run_times": ["melt and quench on the learned potential PET-MAD-S 1.6 (with VASP's single points, to correct its pressure), 6 runs (97 to 103 atoms): 2,782 to 7,656 s each on 4 vCPUs (AMD EPYC, Intel Xeon).", "r²SCAN+rVV10 relaxation in VASP, 6 runs (97 to 103 atoms): 331 to 734 s each on 16 vCPUs (AMD EPYC, Intel Xeon).", "r²SCAN response to a field in VASP, 4 runs (97 to 103 atoms): 585 to 1,757 s each on 16 vCPUs (AMD EPYC, Intel Xeon).", "r²SCAN+rVV10 force constants in VASP, 4 runs (97 to 103 atoms): 567 to 781 s each on 16 vCPUs (AMD EPYC, Intel Xeon).", "r²SCAN+rVV10 elastic constants in VASP, 5 runs (97 to 103 atoms): 870 to 1,372 s each on 16 vCPUs (AMD EPYC).", "HSE06 levels in VASP, 4 runs (97 to 103 atoms): 148 to 225 s each on 16 vCPUs (AMD EPYC).", "r²SCAN optical spectrum in VASP, 4 runs (97 to 103 atoms): 455 to 790 s each on 16 vCPUs (AMD EPYC, Intel Xeon).", "r²SCAN+rVV10 elastic constants in VASP, with no result: 1,104 s on 16 vCPUs (Intel Xeon)."]}